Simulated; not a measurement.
{"formula": "Rb2AuBi", "space_group": "Cmcm", "property": "band gap", "method": {"name": "HSE06, without phonons or spin–orbit coupling, but for the values that name the coupling", "program": "dft", "known_error": "In our tests on 150 semiconductors to which it gave 1 to 4 eV, HSE06 missed the measured gap by 0.3 eV on average, and was up to about 1 eV too narrow in ionic ones."}, "notes": ["The change that spin–orbit coupling makes to the gap is from HSE06 made self-consistent with it.", "In our tests on 16 gaps under 4 eV, HSE06 with the coupling was 0.2 eV narrower than measured on average, and it can be 1 eV narrower in an ionic crystal.", "Coordinates of k are in the reciprocal axes of the conventional cell."], "structure": {"cell": {"a": 11.088, "b": 7.94, "c": 6.935}, "sites": [["Rb", "8g", 0.1674, 0.3164, 0.25], ["Au", "4a", 0, 0, 0], ["Bi", "4c", 0, 0.7327, 0.25]], "relaxed_in": "r²SCAN+rVV10", "starting_structure": "a calculated one, made by putting other elements into a structure from the Materials Project or the Crystallography Open Database and relaxing it with the learned potential PET-OMat"}, "values": {"band_gap_eV": 1.49, "gap_type": "direct", "valence_top_at": "Γ", "conduction_bottom_at": "Γ", "least_direct_gap_eV": 1.49, "band_gap_with_spin_orbit_eV": 1.35, "gap_type_with_spin_orbit": "indirect", "least_direct_gap_with_spin_orbit_eV": 1.52}, "ground_state": {"method": "r²SCAN+rVV10", "program": "dft", "energy_above_hull_meV_per_atom": 0, "band_gap_eV": 1.26, "band_gap_with_spin_orbit_eV": 1.19, "magnetic_order": "none"}, "notes_on_the_results": {"notes": ["The valence bands are as high at the zone-boundary point k = (1, 0, 0), to within 0.01 eV."]}, "run_times": {"this_property": ["HSE06 single point with band energies (8 atoms, 48 k-points, bands at 2 k-points): 13 s on 16 vCPUs (AMD EPYC).", "HSE06 single point with band energies (8 atoms, 3×3×3 k-mesh, bands at 2 k-points): 22 s on 16 vCPUs (Intel Xeon).", "HSE06+SOC single point with band energies (8 atoms, 3×3×3 k-mesh, bands at 2 k-points): 1.7 min on 16 vCPUs (Intel Xeon).", "Together these used 37 vCPU-minutes."]}}